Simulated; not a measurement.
{"formula": "Sr6RhAg2", "space_group": "P2_1/c", "property": "Bader charges", "method": {"name": "r²SCAN, with Bader's analysis of the density", "program": "our DFT code", "known_error": "In our tests on over 100 crystals, our DFT code's and VASP's mean charges of an element differed by 0.01 e in the median, and by about 0.3 e at most, in perchlorates, where our DFT code's match a calculation with all the electrons."}, "notes": ["Sites are numbered by element in the order of the structure's list, and are given only where an element's atoms differ by 0.05 e or more.", "A Bader charge is not an oxidation state: in a salt it's usually smaller, and in an alloy it also counts how the atoms share the space.", "Our own script averages the atoms' charges, and gives any maximum of the density on a bond between two like atoms of a non-metal or metalloid to those atoms.", "Electrons between the atoms, as in an electride, count as an atom's unless the density has a maximum there."], "structure": {"cell": {"a": 7.472, "b": 8.452, "c": 13.216, "beta": 123.96}, "sites": [["Sr", "4e", 0.1072, 0.0381, 0.2463], ["Sr", "4e", 0.2206, 0.6923, 0.0633], ["Sr", "4e", 0.3885, 0.1664, 0.0634], ["Rh", "2a", 0, 0, 0], ["Ag", "4e", 0.295, 0.1151, 0.7436]], "relaxed_in": "r²SCAN", "starting_structure": "a calculated one from the Alexandria database"}, "values": {"mean_charges_e": {"Sr": 1.04, "Rh": -2.38, "Ag": -1.92}, "charges_of_unlike_sites_e": {"Sr1": 1.05, "Sr2": 1.06, "Sr3": 0.99}, "mean_basin_volumes_Å3": {"Sr": 30.5, "Rh": 47.9, "Ag": 57.6}}, "ground_state": {"method": "r²SCAN", "program": "our DFT code", "energy_above_hull_meV_per_atom": 17, "magnetic_order": "none"}, "run_times": {"this_property": ["Our DFT code, r²SCAN single point with Bader charges (18 atoms, 140 k-points): 34 s on 16 vCPUs (AMD EPYC)."]}}